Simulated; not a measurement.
{"formula": "Sr3Ge2As4", "space_group": "P2_1/c", "property": "surface energy and band edges", "of": {"face": "(1 0 0)", "termination": "Sr (out of SrGe), with half a plane of As at 2.01 Å, Ge at 3.31 Å, 2 Sr at 3.70 Å, Ge (out of SrGe) at 4.03 Å and As at 5.24 Å beneath it as cut"}, "method": {"name": "r²SCAN+rVV10 on a slab, with HSE06 for the band edges that are marked so", "program": "dft", "known_error": "In our tests on ten faces, ionisation energies were on average 0.4 eV off in HSE06 and 0.8 in r²SCAN, and up to 1.1 and 1.7 too low (MgO), and seven faces' affinities 0.3 and 0.4 eV off on average, and up to 0.9 and 1.2; the surface energy is untested."}, "notes": ["The band edges are the crystal's own, and leave out the face's states in the gap.", "The cut isn't flat, but goes round some atoms.", "The cut breaks 17.4 Sr–As (3.10 to 3.31 Å) bonds per nm², for the two new faces together.", "The slab is bare and stoichiometric. A learned potential (PET-OMat) chose its cut and starting positions, from which r²SCAN+rVV10 relaxed it, with its middle held. A reconstruction may have been missed."], "caution": "The crystal's structure or ground state is in some doubt; see the notes after the results.", "values": {"surface_energy_J_per_m2": 1.02, "ionisation_energy_eV": 2.1, "electron_affinity_eV": 1.06, "ionisation_energy_hse06_eV": 2.09, "electron_affinity_hse06_eV": 0.74, "gap_at_face_eV": 0.12, "empty_surface_states_below_conduction_bottom_eV": 0.93, "tensile_surface_stress_averaged_over_directions_N_per_m": 0.3, "outer_atoms_move_out_from_slab_middle_A": {"Sr": -0.49}}, "structure": {"cell": {"a": 7.623, "b": 18.507, "c": 7.465, "beta": 111.85}, "sites": [["Sr", "4e", 0.2187, 0.1847, 0.0119], ["Sr", "4e", 0.2555, 0.0627, 0.5114], ["Sr", "4e", 0.2604, 0.559, 0.5031], ["Ge", "4e", 0.212, 0.6287, 0.0281], ["Ge", "4e", 0.3135, 0.7401, 0.9149], ["As", "4e", 0.0084, 0.5608, 0.7538], ["As", "4e", 0.0411, 0.686, 0.2204], ["As", "4e", 0.4953, 0.5681, 0.2405], ["As", "4e", 0.4995, 0.6982, 0.7233]], "relaxed_in": "r²SCAN+rVV10", "starting_structure": "a measured one from the Crystallography Open Database", "slab": {"atoms": 108, "thickness_A": 21.2, "surface_cell": {"a": 7.47, "b": 18.51, "gamma": 90.0}}}, "ground_state": {"method": "r²SCAN+rVV10", "program": "dft", "energy_above_hull_meV_per_atom": 0, "magnetic_order": "none"}, "notes_on_the_results": {"notes": ["The remaining notes are on the crystal's structure and ground state.", "At its size, the gap in r²SCAN+rVV10 is typically 20 to 40% too narrow, by our tests, and can be under half the real one."]}, "run_times": {"this_property": ["The learned potential PET-OMat, first guess at the structure, which DFT may not use (36 atoms): 8 s on 4 vCPUs (AMD EPYC).", "The learned potential PET-OMat, screening and relaxations of candidate slabs, 4 runs: from 52 s (at most 128 atoms, 1 face) to 6.2 min (at most 128 atoms, 13 faces) on 16 vCPUs, summing to 10 min.", "r²SCAN+rVV10 relaxation in a fixed cell, 7 runs (cell with vacuum): from 21 s (36 atoms, 9 k-points, 5 steps) to 5.3 min (108 atoms, 10 k-points, 4 steps) on 16 vCPUs (Intel Xeon), summing to 19 min.", "r²SCAN+rVV10 single point, 13 runs: from 13 s (36 atoms, 4 k-points, cell with vacuum) to 7.5 min (108 atoms, 24 k-points, cell with vacuum) on 16 vCPUs, summing to 20 min.", "r²SCAN+rVV10 single point with band energies, 5 runs: from 13 s (36 atoms, 10 k-points, bands at 1 k-point) to 11 min (108 atoms, 24 k-points, bands at 10 k-points, cell with vacuum) on 16 vCPUs (Intel Xeon), summing to 21 min.", "HSE06 single point with band energies (36 atoms, 9 k-points, bands at 5 k-points): 65 s on 32 vCPUs (Intel Xeon).", "HSE06 single point, 3 runs (cell with vacuum): from 78 s (36 atoms, 4 k-points) to 30 min (72 atoms, 6 k-points) on 16 vCPUs (Intel Xeon), summing to 38 min.", "Together these used 29 vCPU-hours.", "These runs were for 3 cuts of its faces together."]}}